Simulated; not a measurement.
{"formula": "Pr5Fe2O12", "space_group": "C2/m", "property": "band gap", "method": {"name": "HSE06, without phonons or spin–orbit coupling", "program": "our DFT code", "known_error": "In our tests HSE06 and r²SCAN disagreed on which magnets are half-metals, as on Co₂MnSi and Co₂FeSi, and we have no test of one spin's gap against measurement."}, "notes": ["HSE06 exaggerates a metal's splitting of the spins, and can make a half-metal of one that really has no such gap, or no moments.", "The calculation keeps the crystal's symmetry, so it could miss a gap that needs orbitals or charges to order, or atoms to pair.", "The remaining notes are on the crystal's structure and ground state.", "Pr is calculated as trivalent, with its 4f electrons held in the core, so their moment and levels are left out. Its PAW file is pslibrary's, regenerated with an added f projector that was set by agreement with VASP.", "r²SCAN+U can choose the wrong magnetic order, or give one to a crystal that really has none."], "caution": "Some of these results are doubtful; see the notes after them.", "values": {"band_gap_eV": 0.0, "gap_of_one_spin_eV": 2.74, "sizes_of_the_largest_moments_within_atomic_spheres_μB": {"Fe": 3.13}}, "structure": {"cell": {"a": 12.655, "b": 5.995, "c": 7.611, "beta": 107.2}, "sites": [["Pr", "2a", 0, 0, 0], ["Pr", "4i", 0.3055, 0, 0.6631], ["Pr", "4i", 0.3095, 0, 0.1439], ["Fe", "4h", 0, 0.2413, 0.5], ["O", "4i", 0.0016, 0, 0.6712], ["O", "4i", 0.4988, 0, 0.6678], ["O", "8j", 0.1517, 0.2565, 0.5733], ["O", "8j", 0.1553, 0.2502, 0.0813]], "relaxed_in": "r²SCAN+U (U = 2.5 eV on Fe)", "starting_structure": "a guess, made by putting other elements into another crystal's structure, and relaxing or resizing it with learned potentials"}, "ground_state": {"method": "r²SCAN+U", "program": "our DFT code", "energy_above_hull_meV_per_atom": 77, "band_gap_eV": 0.0, "magnetic_order_without_4f_moments": "ferromagnetic", "kind_of_order_is_decided_in_this_method": false}, "notes_on_the_results": {"notes": ["The bands touch, cross or nearly do, so any gap is under 0.05 eV.", "The band edges aren't followed once the gap has closed, so how far the bands overlap or have crossed is unknown.", "It is a half-metal in HSE06: the minority spin has a gap of 2.74 eV, with the Fermi level about 0.8 eV above the gap's lower edge.", "HSE06's state is the lower of two that were found with the d or f orbitals filled differently, by 35 meV per atom.", "In r²SCAN+U it is a half-metal too.", "The remaining notes are on the crystal's structure and ground state.", "The magnetic order is undecided, since the lowest states are too close to rank with confidence.", "The crystal comes out as a metal with its U, which suits insulators: a U favours moments, and an order of charges or orbitals that would open a gap can be missed."]}, "run_times": {"this_property": ["Our DFT code, HSE06 single point with band energies (19 atoms, 75 k-points, bands at 8 k-points, spin-polarised): 29 min on 16 vCPUs (Intel Xeon).", "Our DFT code, HSE06 single point with band energies (19 atoms, 75 k-points, bands at 8 k-points, spin-polarised): 9.9 min on 32 vCPUs (Intel Xeon).", "Our DFT code, PBEsol+U single point, 6 runs (19 atoms, 15 k-points, spin-polarised): 18 to 27 s each on 4 vCPUs (Intel Xeon), summing to 2.3 min.", "Our DFT code, PBEsol+U search for the lowest filling of the orbitals (19 atoms, 15 k-points, spin-polarised, light settings): 13 s on 4 vCPUs (Intel Xeon).", "Together these used 13 vCPU-hours."]}}